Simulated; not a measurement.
{"formula": "LiSrLaS3", "space_group": "Pnma", "property": "relaxed structure and formation energy", "method": {"name": "r²SCAN", "program": "dft", "known_error": "On compounds other than oxides and halides in our tests, it missed measured formation enthalpies by 0.06 eV per atom and volumes by 1.6% on average. Its competing phases and elements may have used any of our builds. Put on one zero, their energies agreed within 0.13 meV per atom in nine of ten, but about one magnetic run in fifty ended in another state."}, "notes": ["A learned potential took the relaxation's first steps, and DFT finished it. No distortion of lower symmetry was looked for, except any that an order of spins or orbitals brings, so the crystal may be unstable against one.", "The hull is built from a list of measured and predicted phases of these elements, in the same method. Most of those were relaxed by a learned potential and then loosely by DFT, which in a few left the potential's cell as it was.", "A label such as S1 counts that element's sites, in the structure's order.", "Our list of phases has no other structure of this formula, so none was compared.", "The gap in r²SCAN is typically 20 to 30% too narrow, by our tests."], "values": {"formation_energy_eV_per_atom": -2.256, "energy_above_hull_meV_per_atom": 0, "cohesive_energy_eV_per_atom": 4.95, "band_gap_eV": 2.32, "gap_is_direct": true, "least_direct_gap_eV": 2.32, "density_g_per_cm3": 3.98, "volume_Å3_per_atom": 22.92, "magnetic_order": "none", "dimensions_of_bonding": 3, "is_polar": false, "nearest_neighbours_Å": {"Li–S": 2.35, "La–S": 2.91, "Sr–S": 3.02}, "neighbours": {"Li": "4 S (1 at 2.35 and 3 at 2.37 Å) [LiS₄ tetrahedron, angles 105 to 125°]", "Sr": "7 S at 3.02 to 3.23 Å [1 more S at 3.75 Å]", "La": "7 S at 2.91 to 3.02 Å", "S1": "1 Li at 2.37 Å, 2 La at 2.97 Å and 3 Sr (1 at 3.02 and 2 at 3.08 Å)", "S2": "2 Li at 2.37 Å (125° apart), 2 La at 3.00 and 3.02 Å and 2 Sr at 3.09 Å", "S3": "1 Li at 2.35 Å, 3 La (2 at 2.91 and 1 at 2.99 Å) and 2 Sr at 3.23 Å"}, "shortest_distances_of_other_pairs_Å": {"Li–Sr": 3.37, "Li–La": 3.63}, "lowest_mixture_of_other_formulas": [{"formula": "LiLaS2", "space_group": "P2_1/c", "share_of_atoms": 0.667, "formation_energy_eV_per_atom": -2.147, "structure_is_from": "Alexandria"}, {"formula": "SrS", "space_group": "Fm-3m", "share_of_atoms": 0.333, "formation_energy_eV_per_atom": -2.464, "structure_is_from": "the Materials Project"}], "energy_above_that_mixture_meV_per_atom": -3}, "structure": {"cell": {"a": 11.302, "b": 4.205, "c": 11.574}, "sites": [["Li", "4c", 0.249, 0.25, 0.2106], ["Sr", "4c", 0.3226, 0.25, 0.4927], ["La", "4c", 0.4908, 0.25, 0.8199], ["S", "4c", 0.0508, 0.25, 0.1432], ["S", "4c", 0.2262, 0.25, 0.8029], ["S", "4c", 0.384, 0.25, 0.0564]], "relaxed_in": "r²SCAN", "before_relaxation": {"source": "a calculated one from the Open Quantum Materials Database", "space_group": "Pnma", "cell": {"a": 11.275, "b": 4.205, "c": 11.515}, "sites": [["Li", "4c", 0.2484, 0.25, 0.2109], ["Sr", "4c", 0.3222, 0.25, 0.4932], ["La", "4c", 0.4914, 0.25, 0.8198], ["S", "4c", 0.05, 0.25, 0.1436], ["S", "4c", 0.2269, 0.25, 0.8026], ["S", "4c", 0.3843, 0.25, 0.0559]]}}, "notes_on_the_results": {"notes": ["Through its 4 S, Li shares edges with 3 Sr and 4 La, and corners with 2 Li (Li–S–Li 125°), 3 Sr and 1 La. Through its 7 S, Sr shares faces with 2 Sr, edges with 3 Li, 2 Sr and 6 La, and corners with 3 Li and 4 La. Through its 7 S, La shares edges with 4 Li, 6 Sr and 4 La, and corners with 1 Li, 4 Sr and 2 La.", "The formation energy is relative to bcc Li, fcc Sr (ferromagnetic in r²SCAN, unlike the real metal; the moments lower that metal by about 8 meV per Sr atom), double hcp La and orthorhombic S₈.", "The relaxed crystal is itself among the listed phases, one from OQMD.", "No moments survive from a start with parallel spins.", "The band gap is direct, at Γ."]}, "run_times": {"relaxation_and_ground_state": ["The learned potential PET-MAD, first guess at the structure, which DFT may not use (24 atoms): 12 s on 4 vCPUs (Intel Xeon).", "r²SCAN single point (24 atoms, 20 k-points, spin-polarised): 58 s on 4 vCPUs (Intel Xeon).", "r²SCAN single point (24 atoms, 84 k-points): 12 s on 16 vCPUs (Intel Xeon).", "r²SCAN relaxation (24 atoms, 20 k-points, 6 steps): 9 s on 16 vCPUs (AMD EPYC).", "r²SCAN single point with band energies (24 atoms, 20 k-points, bands at 46 k-points): 11 s on 16 vCPUs (AMD EPYC).", "r²SCAN single point with band energies (24 atoms, 20 k-points, bands at 4 k-points): 31 s on 4 vCPUs (Intel Xeon).", "Together these used 15 vCPU-minutes."]}}